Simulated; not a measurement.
{"series": "Defects on P's site in InP, at a charge of +1, as scatterers of heat", "what_changes": "the guest", "about": "These values are gathered from the members' own records, and the series may have further members that aren't given here. A pair of members is compared in the methods that have both. The methods disagree on it if two put it in opposite orders, each by more than any stated margin, and it's otherwise too close to tell if one is within that margin. Signs are counted likewise. A percentage is null where the mean size is within the margin. Agreement between methods doesn't show that they're right.", "quantities": [{"quantity": "the thermal resistivity that 1e20 defects per cm³ add at 300 K, in m K/kW", "methods_and_checks": ["Each value is from VASP's force constants in that method, our T-matrix for one defect, and phono3py's Boltzmann equation, with our own sum over the three lowest branches. HSE06 and PBEsol take part of their force constants from r²SCAN, so the three aren't independent. Scattering by free carriers is left out, and for dopants that give them the measured added resistivity is typically four times r²SCAN's. For other impurities r²SCAN's is typically off by a factor of 1.6, either way. Both missed our pass mark of 1.5. Defects nearly always lower the conductivity, so the tally of signs says little here."], "members": [{"member": "a vacancy", "note": "It's rough in PBEsol, for a reason that its own record gives.", "r²SCAN": 55.4, "HSE06": 51.8, "PBEsol": 66.8}, {"member": "O", "r²SCAN": 8.36, "HSE06": 7.83, "PBEsol": 9.52}, {"member": "S", "r²SCAN": 6.17, "HSE06": 5.91, "PBEsol": 6.28}, {"member": "Se", "r²SCAN": 13.1, "HSE06": 12.1, "PBEsol": 14.0}, {"member": "Te", "r²SCAN": 22.8, "HSE06": 21.1, "PBEsol": 25.0}], "agreement": {"all methods": {"on_each_member's_sign": {"agree": 5, "disagree": 0}, "on_each_pair's_order": {"agree": 10, "disagree": 0}}, "HSE06 against r²SCAN": {"on_each_member's_sign": {"agree": 5, "disagree": 0}, "on_each_pair's_order": {"agree": 10, "disagree": 0}, "mean_difference": -1.42, "mean_absolute_difference_as_percent_of_the_mean_size": 6.7, "mean_absolute_difference_in_changes_between_members_as_percent_of_their_mean_size": 7.0}, "PBEsol against r²SCAN": {"on_each_member's_sign": {"agree": 5, "disagree": 0}, "on_each_pair's_order": {"agree": 10, "disagree": 0}, "mean_difference": 3.15, "mean_absolute_difference_as_percent_of_the_mean_size": 14.9, "mean_absolute_difference_in_changes_between_members_as_percent_of_their_mean_size": 21.2}}}, {"quantity": "the fall in the conductivity, as a mean over directions, at 300 K with 1e20 defects per cm³, in per cent", "methods_and_checks": ["Each value is from VASP's force constants in that method, our T-matrix for one defect, and phono3py's Boltzmann equation, with our own sum over the three lowest branches. HSE06 and PBEsol take part of their force constants from r²SCAN, so the three aren't independent. Scattering by free carriers is left out, and for dopants that give them the measured added resistivity is typically four times r²SCAN's. For other impurities r²SCAN's is typically off by a factor of 1.6, either way. Both missed our pass mark of 1.5. Defects nearly always lower the conductivity, so the tally of signs says little here."], "members": [{"member": "a vacancy", "note": "It's rough in PBEsol, for a reason that its own record gives.", "r²SCAN": 77.9, "HSE06": 78.4, "PBEsol": 77.8}, {"member": "O", "r²SCAN": 34.6, "HSE06": 35.5, "PBEsol": 33.3}, {"member": "S", "r²SCAN": 28.1, "HSE06": 29.3, "PBEsol": 24.8}, {"member": "Se", "r²SCAN": 45.4, "HSE06": 45.9, "PBEsol": 42.3}, {"member": "Te", "r²SCAN": 59.1, "HSE06": 59.7, "PBEsol": 56.7}], "agreement": {"margin": 1.0, "all methods": {"on_each_member's_sign": {"agree": 5, "disagree": 0}, "on_each_pair's_order": {"agree": 10, "disagree": 0}}, "HSE06 against r²SCAN": {"on_each_member's_sign": {"agree": 5, "disagree": 0}, "on_each_pair's_order": {"agree": 10, "disagree": 0}, "mean_difference": 0.74, "mean_absolute_difference_as_percent_of_the_mean_size": 1.5, "mean_absolute_difference_in_changes_between_members_as_percent_of_their_mean_size": 1.5}, "PBEsol against r²SCAN": {"on_each_member's_sign": {"agree": 5, "disagree": 0}, "on_each_pair's_order": {"agree": 10, "disagree": 0}, "mean_difference": -2.04, "mean_absolute_difference_as_percent_of_the_mean_size": 4.2, "mean_absolute_difference_in_changes_between_members_as_percent_of_their_mean_size": 6.6}}}, {"quantity": "the guest's mean stiffness against being moved alone, as a change in per cent from that of the atom that it replaces", "methods_and_checks": ["Each value is from VASP's force constants in that method, our T-matrix for one defect, and phono3py's Boltzmann equation, with our own sum over the three lowest branches. HSE06 and PBEsol take part of their force constants from r²SCAN, so the three aren't independent. Scattering by free carriers is left out, and for dopants that give them the measured added resistivity is typically four times r²SCAN's. For other impurities r²SCAN's is typically off by a factor of 1.6, either way. Both missed our pass mark of 1.5."], "members": [{"member": "O", "r²SCAN": -50.0, "HSE06": -53.0, "PBEsol": -48.0}, {"member": "S", "r²SCAN": -38.0, "HSE06": -39.0, "PBEsol": -37.0}, {"member": "Se", "r²SCAN": -35.0, "HSE06": -36.0, "PBEsol": -35.0}, {"member": "Te", "r²SCAN": -29.0, "HSE06": -29.0, "PBEsol": -29.0}], "agreement": {"margin": 2.0, "all methods": {"on_each_member's_sign": {"agree": 4, "disagree": 0}, "on_each_pair's_order": {"agree": 5, "disagree": 0, "too_close_to_tell": 1}}, "HSE06 against r²SCAN": {"on_each_member's_sign": {"agree": 4, "disagree": 0}, "on_each_pair's_order": {"agree": 6, "disagree": 0}, "mean_difference": -1.25, "mean_absolute_difference_as_percent_of_the_mean_size": 3.3, "mean_absolute_difference_in_changes_between_members_as_percent_of_their_mean_size": 13.6}, "PBEsol against r²SCAN": {"on_each_member's_sign": {"agree": 4, "disagree": 0}, "on_each_pair's_order": {"agree": 5, "disagree": 0, "too_close_to_tell": 1}, "mean_difference": 0.75, "mean_absolute_difference_as_percent_of_the_mean_size": 2.0, "mean_absolute_difference_in_changes_between_members_as_percent_of_their_mean_size": 10.6}}}]}